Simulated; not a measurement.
{"formula": "Mg3HgBr8", "space_group": "R-3m", "property": "relaxed structure and formation energy", "method": {"name": "r²SCAN+rVV10", "program": "dft", "known_error": "On layered crystals in our tests, it missed measured formation enthalpies by 0.08 eV per atom and volumes by 1.9% on average. Its competing phases and elements may have used any of our builds. Put on one zero, their energies agreed within 0.13 meV per atom in nine of ten, but about one magnetic run in fifty ended in another state."}, "notes": ["The values with spin–orbit coupling rest on a further run, with no atom moved. All the others leave it out.", "The hull is built from a list of measured and predicted phases of these elements, in the same method. Most of those were relaxed by a learned potential and then loosely by DFT, which in a few left the potential's cell as it was.", "A label such as Br1 counts that element's sites, in the structure's order.", "The formation energy is relative to hcp Mg, solid Hg and solid Br₂.", "Our list of phases has no other structure of this formula, so none was compared.", "The gap of a halide in r²SCAN+rVV10 is typically 25 to 35% too narrow, by our tests."], "values": {"formation_energy_eV_per_atom": -1.402, "energy_above_hull_meV_per_atom": 16, "cohesive_energy_eV_per_atom": 2.91, "band_gap_eV": 2.14, "gap_is_direct": false, "least_direct_gap_eV": 2.16, "density_g_per_cm3": 4.6, "volume_Å3_per_atom": 27.44, "magnetic_order": "none", "formation_energy_with_spin_orbit_eV_per_atom": -1.397, "band_gap_with_spin_orbit_eV": 2.12, "least_direct_gap_with_spin_orbit_eV": 2.12, "dimensions_of_bonding": 2, "is_polar": false, "nearest_neighbours_Å": {"Mg–Br": 2.68, "Hg–Br": 2.8}, "neighbours": {"Mg": "6 Br (4 at 2.68 and 2 at 2.70 Å) [MgBr₆ octahedron]", "Hg": "6 Br at 2.80 Å [HgBr₆ octahedron]", "Br1": "3 Mg at 2.70 Å", "Br2": "2 Mg at 2.68 Å and 1 Hg at 2.80 Å"}, "shortest_distances_of_other_pairs_Å": {"Mg–Mg": 3.89, "Mg–Hg": 3.89}, "lowest_mixture_of_other_formulas": [{"formula": "MgBr2", "space_group": "P-3m1", "share_of_atoms": 0.75, "formation_energy_eV_per_atom": -1.71, "structure_is_from": "the Materials Project"}, {"formula": "HgBr2", "space_group": "Cmc2_1", "share_of_atoms": 0.25, "formation_energy_eV_per_atom": -0.542, "structure_is_from": "the Materials Project"}], "energy_above_that_mixture_meV_per_atom": 16}, "structure": {"cell": {"a": 7.774, "c": 18.873}, "sites": [["Mg", "9d", 0.5, 0, 0.5], ["Hg", "3b", 0, 0, 0.5], ["Br", "6c", 0, 0, 0.2459], ["Br", "18h", 0.1597, 0.8403, 0.0854]], "relaxed_in": "r²SCAN+rVV10", "before_relaxation": {"source": "a calculated one from the Alexandria database", "space_group": "C2/m", "cell": {"a": 13.684, "b": 7.893, "c": 8.42, "beta": 123.85}, "sites": [["Mg", "2a", 0, 0, 0], ["Mg", "4e", 0.25, 0.25, 0], ["Hg", "2b", 0, 0.5, 0], ["Br", "4i", 0.2401, 0, 0.2143], ["Br", "4i", 0.25, 0, 0.7793], ["Br", "8j", 0.0115, 0.2385, 0.7792]]}}, "notes_on_the_results": {"notes": ["DFT reaches this structure both by itself and after a learned potential has taken the relaxation's first steps. No distortion of lower symmetry was looked for, except any that an order of spins or orbitals brings, so the crystal may be unstable against one.", "The crystal's relaxation began in space group C2/m with 12 atoms in the primitive cell, and ended within 0.03 Å of the higher symmetry of space group R-3m.", "Through its 6 Br, Mg shares edges with 4 Mg and 2 Hg. Through its 6 Br, Hg shares edges with 6 Mg.", "The strongest bonds, judged by their lengths, form layers, and the shortest contact between those is Br–Br at 3.87 Å.", "No moments survive from a start with parallel spins.", "The band gap is indirect, from the zone-boundary point k = (0, 0.5, 1) to Γ. The least direct gap lies at Γ. Here k is in the reciprocal axes of the conventional cell."]}, "run_times": {"relaxation_and_ground_state": ["The learned potential PET-MAD, first guess at the structure, which DFT may not use (12 atoms): 13 s on 4 vCPUs (AMD EPYC).", "r²SCAN+rVV10 single point, 3 runs (12 atoms): from 7 s (24 k-points) to 13 s (3×3×3 k-mesh, spin-polarised) on 4 vCPUs (Intel Xeon), summing to 31 s.", "r²SCAN+rVV10 relaxation, 4 runs (12 atoms): from 4 s (24 k-points, 2 steps) to 8 s (5×5×5 k-mesh, 2 steps) on 16 vCPUs, summing to 28 s.", "r²SCAN+rVV10 relaxation (12 atoms, 16 k-points, 6 steps): 12 s on 4 vCPUs (Intel Xeon).", "r²SCAN+rVV10 single point with band energies, 2 runs (12 atoms, 3×3×3 k-mesh): 6 s (bands at 45 k-points) and 8 s (bands at 81 k-points) on 16 vCPUs (Intel Xeon).", "r²SCAN+rVV10+SOC single point with band energies (12 atoms, 24 k-points, bands at 11 k-points): 8 s on 16 vCPUs (Intel Xeon).", "Together these used 17 vCPU-minutes."]}}